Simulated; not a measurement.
{"material": "amorphous Si₀.₉Be₀.₁O₁.₁₆N₀.₅ on GaN", "family": "amorphous insulators on GaN and silicon carbide", "design": {"channel": "GaN", "host": "Si", "guest": "Be", "share": 0.1, "nitrogen": 0.3}, "what": "one periodic stack of amorphous Si₀.₉Be₀.₁O₁.₁₆N₀.₅ and GaN(0001), with two interfaces", "formula": "Be5Ga120H18N146O63Si44", "method": "Quenched from the melt with the learned potential PET-MAD, and partly relaxed in r²SCAN with the channel's inner planes held. The barriers use this stack's line-up, HSE06 edges for the channel, and dielectric-dependent PBE0 edges for the vibrating glass. The channel is two mirrored halves, whose backs are capped with hydrogen and face each other across a gap.", "check_against_measurements": {"summary": "Barriers for holes were compared with 18 photoemission values from three groups, mostly of simple oxides on GaN. A change of insulator within one group's values was 0.63 eV off, against 1.03 eV for predicting no change, but among the metal oxides alone it was hardly better than predicting no change. Barriers for electrons failed the same check (1.6 eV off, no better than no change), and oxynitrides, the interface's own dipole and the other properties are unchecked.", "properties": {"barrier for holes": {"bar": "missed, with an error in a change of 0.63 eV, where 0.5 was allowed and predicting no change gives 1.03", "least_change_taken_as_resolved": "0.65 eV"}}, "failed": {"barrier for electrons": "an error in a change of 1.63 eV, against a bar of 0.50 and 1.60 for predicting no change"}}, "known_limit": "Against 12 measured cases on GaN and SiC, ten of this method's conduction edges were within about 0.8 eV, as often high as low. MgO's was about 3 eV too low, and that of an oxide of Al and Ti 1.5 eV too high. So a change in the barrier for electrons between insulators was no better than predicting none.", "caveats": ["By our own rule, a cell is partly crystallised if its cations' strongest Bragg peak is over half a perfect crystal's. Glassy ones have 0.15 to 0.4 of it, and some lie between.", "The hybrid's gaps of these glasses can miss those of real films by about 2 eV either way. Silica's is 9.9 eV against a measured 8.9 (Afanas'ev and Stesmans, 2000), and MgO's barriers on GaN are 2.3 eV for holes and 0.1 for electrons, against a measured 1.2 and 2.8 (Supardan and colleagues, 2019)."], "against_photoemission": "This very pair wasn't compared. In the check's SiO₂ on GaN, the barrier for holes is within 0.1 eV of the median of 2 series of measurements (whose values span 1.2 eV). Nitrogen moves the valence edge, and this design may miss by another amount.", "quench_ps": 13.8, "partly_crystallised": false, "strongest_bragg_peak_of_the_cations": 0.26, "barriers_ev": {"electrons": null, "holes": null}, "r2scan_gap_at_one_k_point_ev": 0.289, "largest_force_left_ev_angstrom": 0.125, "structure_from_learned_potential": {"lattice_angstrom": [[9.567, 5.524, 0.0], [-9.567, 5.524, 0.0], [0.0, 0.0, 46.17]], "sites_fractional": [["Ga", 0.9993, 0.4999, 0.6065], ["Ga", 0.1623, 0.8275, 0.6086], ["Ga", 0.9938, 0.9971, 0.6075], ["Ga", 0.1607, 0.3359, 0.611], ["Ga", 0.3395, 0.667, 0.6062], ["Ga", 0.3217, 0.1509, 0.6117], ["Ga", 0.4951, 0.4992, 0.6019], ["Ga", 0.6648, 0.8335, 0.6066], ["Ga", 0.4957, 0.9911, 0.6058], ["Ga", 0.6654, 0.3301, 0.6027], ["Ga", 0.8252, 0.6595, 0.6112], ["Ga", 0.8371, 0.1625, 0.6069], ["N", 0.1698, 0.6665, 0.5942], ["N", 0.3279, 0.9941, 0.5938], ["N", 0.1664, 0.1689, 0.5961], ["N", 0.3268, 0.4914, 0.5924], ["N", 0.5012, 0.8297, 0.5912], ["N", 0.4931, 0.3258, 0.5976], ["N", 0.664, 0.6631, 0.5938], ["N", 0.8325, 0.9975, 0.5918], ["N", 0.6661, 0.163, 0.595], ["N", 0.8287, 0.4979, 0.5935], ["N", 0.9936, 0.825, 0.5956], ["N", 0.9975, 0.3341, 0.5933], ["Ga", 0.1677, 0.6675, 0.5515], ["Ga", 0.3318, 0.9988, 0.5516], ["Ga", 0.1668, 0.168, 0.5529], ["Ga", 0.3304, 0.4983, 0.5505], ["Ga", 0.5005, 0.8324, 0.5502], ["Ga", 0.4975, 0.3309, 0.5509], ["Ga", 0.6683, 0.6681, 0.5511], ["Ga", 0.8337, 0.9997, 0.5506], ["Ga", 0.6672, 0.1647, 0.5511], ["Ga", 0.8342, 0.5017, 0.5509], ["Ga", 0.9991, 0.8321, 0.5524], ["Ga", 0.0005, 0.3335, 0.5514], ["N", 0.0, 0.5, 0.5376], ["N", 0.1667, 0.8333, 0.5376], ["N", 0.0, 0.0, 0.5376], ["N", 0.1667, 0.3333, 0.5376], ["N", 0.3333, 0.6667, 0.5376], ["N", 0.3333, 0.1667, 0.5376], ["N", 0.5, 0.5, 0.5376], ["N", 0.6667, 0.8333, 0.5376], ["N", 0.5, 0.0, 0.5376], ["N", 0.6667, 0.3333, 0.5376], ["N", 0.8333, 0.6667, 0.5376], ["N", 0.8333, 0.1667, 0.5376], ["Ga", 0.0, 0.5, 0.4952], ["Ga", 0.1667, 0.8333, 0.4952], ["Ga", 0.0, 0.0, 0.4952], ["Ga", 0.1667, 0.3333, 0.4952], ["Ga", 0.3333, 0.6667, 0.4952], ["Ga", 0.3333, 0.1667, 0.4952], ["Ga", 0.5, 0.5, 0.4952], ["Ga", 0.6667, 0.8333, 0.4952], ["Ga", 0.5, 0.0, 0.4952], ["Ga", 0.6667, 0.3333, 0.4952], ["Ga", 0.8333, 0.6667, 0.4952], ["Ga", 0.8333, 0.1667, 0.4952], ["N", 0.1667, 0.6667, 0.4813], ["N", 0.3333, 1.0, 0.4813], ["N", 0.1667, 0.1667, 0.4813], ["N", 0.3333, 0.5, 0.4813], ["N", 0.5, 0.8333, 0.4813], ["N", 0.5, 0.3333, 0.4813], ["N", 0.6667, 0.6667, 0.4813], ["N", 0.8333, 1.0, 0.4813], ["N", 0.6667, 0.1667, 0.4813], ["N", 0.8333, 0.5, 0.4813], ["N", 0.0, 0.8333, 0.4813], ["N", 1.0, 0.3333, 0.4813], ["Ga", 0.1667, 0.6667, 0.4389], ["Ga", 0.3333, 1.0, 0.4389], ["Ga", 0.1667, 0.1667, 0.4389], ["Ga", 0.3333, 0.5, 0.4389], ["Ga", 0.5, 0.8333, 0.4389], ["Ga", 0.5, 0.3333, 0.4389], ["Ga", 0.6667, 0.6667, 0.4389], ["Ga", 0.8333, 1.0, 0.4389], ["Ga", 0.6667, 0.1667, 0.4389], ["Ga", 0.8333, 0.5, 0.4389], ["Ga", 0.0, 0.8333, 0.4389], ["Ga", 1.0, 0.3333, 0.4389], ["N", 0.0, 0.5, 0.4251], ["N", 0.1667, 0.8333, 0.4251], ["N", 0.0, 0.0, 0.4251], ["N", 0.1667, 0.3333, 0.4251], ["N", 0.3333, 0.6667, 0.4251], ["N", 0.3333, 0.1667, 0.4251], ["N", 0.5, 0.5, 0.4251], ["N", 0.6667, 0.8333, 0.4251], ["N", 0.5, 0.0, 0.4251], ["N", 0.6667, 0.3333, 0.4251], ["N", 0.8333, 0.6667, 0.4251], ["N", 0.8333, 0.1667, 0.4251], ["Ga", 0.0, 0.5, 0.3827], ["Ga", 0.1667, 0.8333, 0.3827], ["Ga", 0.0, 0.0, 0.3827], ["Ga", 0.1667, 0.3333, 0.3827], ["Ga", 0.3333, 0.6667, 0.3827], ["Ga", 0.3333, 0.1667, 0.3827], ["Ga", 0.5, 0.5, 0.3827], ["Ga", 0.6667, 0.8333, 0.3827], ["Ga", 0.5, 0.0, 0.3827], ["Ga", 0.6667, 0.3333, 0.3827], ["Ga", 0.8333, 0.6667, 0.3827], ["Ga", 0.8333, 0.1667, 0.3827], ["N", 0.1667, 0.6667, 0.3688], ["N", 0.3333, 1.0, 0.3688], ["N", 0.1667, 0.1667, 0.3688], ["N", 0.3333, 0.5, 0.3688], ["N", 0.5, 0.8333, 0.3688], ["N", 0.5, 0.3333, 0.3688], ["N", 0.6667, 0.6667, 0.3688], ["N", 0.8333, 1.0, 0.3688], ["N", 0.6667, 0.1667, 0.3688], ["N", 0.8333, 0.5, 0.3688], ["N", 0.0, 0.8333, 0.3688], ["N", 1.0, 0.3333, 0.3688], ["H", 0.3333, 1.0, 0.3467], ["H", 0.1667, 0.1667, 0.3467], ["H", 0.3333, 0.5, 0.3467], ["H", 0.5, 0.8333, 0.3467], ["H", 0.6667, 0.6667, 0.3467], ["H", 0.6667, 0.1667, 0.3467], ["H", 0.8333, 0.5, 0.3467], ["H", 0.0, 0.8333, 0.3467], ["H", 1.0, 0.3333, 0.3467], ["Ga", 0.0037, 0.5038, 0.0063], ["Ga", 0.1709, 0.8458, 0.9985], ["Ga", 0.0063, 0.0109, 0.0016], ["Ga", 0.1746, 0.3392, 0.9952], ["Ga", 0.3427, 0.671, 0.0008], ["Ga", 0.3394, 0.1729, 0.0009], ["Ga", 0.5138, 0.5064, 0.0009], ["Ga", 0.6696, 0.8373, 0.0082], ["Ga", 0.4932, 0.004, 0.9989], ["Ga", 0.6738, 0.3444, 0.0002], ["Ga", 0.8447, 0.6802, 0.0003], ["Ga", 0.826, 0.1613, 0.9959], ["N", 0.1732, 0.6739, 0.012], ["N", 0.3334, 0.0047, 0.0159], ["N", 0.172, 0.177, 0.0133], ["N", 0.3382, 0.5004, 0.0127], ["N", 0.5042, 0.8421, 0.015], ["N", 0.5065, 0.3393, 0.0147], ["N", 0.6753, 0.6738, 0.016], ["N", 0.8367, 0.0062, 0.0145], ["N", 0.6671, 0.1705, 0.0114], ["N", 0.8421, 0.5113, 0.0157], ["N", 0.0055, 0.8441, 0.015], ["N", 0.0002, 0.3318, 0.0109], ["Ga", 0.1687, 0.6699, 0.0564], ["Ga", 0.3331, 0.0004, 0.0568], ["Ga", 0.1683, 0.1686, 0.0559], ["Ga", 0.3332, 0.4985, 0.0556], ["Ga", 0.4992, 0.835, 0.0574], ["Ga", 0.5006, 0.3335, 0.0566], ["Ga", 0.6677, 0.6659, 0.0579], ["Ga", 0.8356, 0.0024, 0.0573], ["Ga", 0.6666, 0.1668, 0.0551], ["Ga", 0.8331, 0.5012, 0.0575], ["Ga", 0.001, 0.8345, 0.0566], ["Ga", 0.0003, 0.331, 0.0555], ["N", 0.0, 0.5, 0.0701], ["N", 0.1667, 0.8333, 0.0701], ["N", 0.0, 0.0, 0.0701], ["N", 0.1667, 0.3333, 0.0701], ["N", 0.3333, 0.6667, 0.0701], ["N", 0.3333, 0.1667, 0.0701], ["N", 0.5, 0.5, 0.0701], ["N", 0.6667, 0.8333, 0.0701], ["N", 0.5, 0.0, 0.0701], ["N", 0.6667, 0.3333, 0.0701], ["N", 0.8333, 0.6667, 0.0701], ["N", 0.8333, 0.1667, 0.0701], ["Ga", 0.0, 0.5, 0.1125], ["Ga", 0.1667, 0.8333, 0.1125], ["Ga", 0.0, 0.0, 0.1125], ["Ga", 0.1667, 0.3333, 0.1125], ["Ga", 0.3333, 0.6667, 0.1125], ["Ga", 0.3333, 0.1667, 0.1125], ["Ga", 0.5, 0.5, 0.1125], ["Ga", 0.6667, 0.8333, 0.1125], ["Ga", 0.5, 0.0, 0.1125], ["Ga", 0.6667, 0.3333, 0.1125], ["Ga", 0.8333, 0.6667, 0.1125], ["Ga", 0.8333, 0.1667, 0.1125], ["N", 0.1667, 0.6667, 0.1264], ["N", 0.3333, 1.0, 0.1264], ["N", 0.1667, 0.1667, 0.1264], ["N", 0.3333, 0.5, 0.1264], ["N", 0.5, 0.8333, 0.1264], ["N", 0.5, 0.3333, 0.1264], ["N", 0.6667, 0.6667, 0.1264], ["N", 0.8333, 1.0, 0.1264], ["N", 0.6667, 0.1667, 0.1264], ["N", 0.8333, 0.5, 0.1264], ["N", 0.0, 0.8333, 0.1264], ["N", 1.0, 0.3333, 0.1264], ["Ga", 0.1667, 0.6667, 0.1688], ["Ga", 0.3333, 1.0, 0.1688], ["Ga", 0.1667, 0.1667, 0.1688], ["Ga", 0.3333, 0.5, 0.1688], ["Ga", 0.5, 0.8333, 0.1688], ["Ga", 0.5, 0.3333, 0.1688], ["Ga", 0.6667, 0.6667, 0.1688], ["Ga", 0.8333, 1.0, 0.1688], ["Ga", 0.6667, 0.1667, 0.1688], ["Ga", 0.8333, 0.5, 0.1688], ["Ga", 0.0, 0.8333, 0.1688], ["Ga", 1.0, 0.3333, 0.1688], ["N", 0.0, 0.5, 0.1826], ["N", 0.1667, 0.8333, 0.1826], ["N", 0.0, 0.0, 0.1826], ["N", 0.1667, 0.3333, 0.1826], ["N", 0.3333, 0.6667, 0.1826], ["N", 0.3333, 0.1667, 0.1826], ["N", 0.5, 0.5, 0.1826], ["N", 0.6667, 0.8333, 0.1826], ["N", 0.5, 0.0, 0.1826], ["N", 0.6667, 0.3333, 0.1826], ["N", 0.8333, 0.6667, 0.1826], ["N", 0.8333, 0.1667, 0.1826], ["Ga", 0.0, 0.5, 0.225], ["Ga", 0.1667, 0.8333, 0.225], ["Ga", 0.0, 0.0, 0.225], ["Ga", 0.1667, 0.3333, 0.225], ["Ga", 0.3333, 0.6667, 0.225], ["Ga", 0.3333, 0.1667, 0.225], ["Ga", 0.5, 0.5, 0.225], ["Ga", 0.6667, 0.8333, 0.225], ["Ga", 0.5, 0.0, 0.225], ["Ga", 0.6667, 0.3333, 0.225], ["Ga", 0.8333, 0.6667, 0.225], ["Ga", 0.8333, 0.1667, 0.225], ["N", 0.1667, 0.6667, 0.2389], ["N", 0.3333, 1.0, 0.2389], ["N", 0.1667, 0.1667, 0.2389], ["N", 0.3333, 0.5, 0.2389], ["N", 0.5, 0.8333, 0.2389], ["N", 0.5, 0.3333, 0.2389], ["N", 0.6667, 0.6667, 0.2389], ["N", 0.8333, 1.0, 0.2389], ["N", 0.6667, 0.1667, 0.2389], ["N", 0.8333, 0.5, 0.2389], ["N", 0.0, 0.8333, 0.2389], ["N", 1.0, 0.3333, 0.2389], ["H", 0.3333, 1.0, 0.261], ["H", 0.1667, 0.1667, 0.261], ["H", 0.3333, 0.5, 0.261], ["H", 0.5, 0.8333, 0.261], ["H", 0.6667, 0.6667, 0.261], ["H", 0.6667, 0.1667, 0.261], ["H", 0.8333, 0.5, 0.261], ["H", 0.0, 0.8333, 0.261], ["H", 1.0, 0.3333, 0.261], ["O", 0.9355, 0.5305, 0.7512], ["Si", 0.3341, 0.777, 0.878], ["O", 0.7171, 0.9148, 0.8434], ["O", 0.4937, 0.7277, 0.7731], ["Si", 0.2547, 0.1569, 0.7617], ["O", 0.7151, 0.1454, 0.9056], ["O", 0.6973, 0.2201, 0.7242], ["N", 0.4238, 0.9595, 0.9606], ["Si", 0.9502, 0.8111, 0.7847], ["N", 0.6329, 0.1338, 0.8282], ["O", 0.7371, 0.4034, 0.6777], ["Si", 0.7542, 0.1597, 0.7505], ["O", 0.2985, 0.0454, 0.7517], ["O", 0.7183, 0.4155, 0.964], ["O", 0.3598, 0.8636, 0.7678], ["Si", 0.9965, 0.1721, 0.9434], ["O", 0.7412, 0.5195, 0.858], ["Si", 0.2655, 0.9297, 0.7772], ["N", 0.1419, 0.3793, 0.6511], ["O", 0.6521, 0.5055, 0.7647], ["N", 0.6694, 0.5642, 0.706], ["O", 0.9542, 0.6745, 0.8905], ["O", 0.85, 0.9045, 0.6918], ["N", 0.414, 0.4557, 0.8587], ["Si", 0.1701, 0.4421, 0.7926], ["Si", 0.4693, 0.9949, 0.8298], ["N", 0.9069, 0.4195, 0.8876], ["Si", 0.5214, 0.9931, 0.6739], ["N", 0.4052, 0.5338, 0.9149], ["Si", 0.4603, 0.5133, 0.8227], ["O", 0.8767, 0.1384, 0.7386], ["Si", 0.78, 0.5654, 0.681], ["O", 0.0355, 0.1621, 0.6917], ["O", 0.5947, 0.8878, 0.9362], ["O", 0.4198, 0.7014, 0.8685], ["O", 0.0017, 0.9026, 0.914], ["O", 0.3281, 0.0431, 0.9119], ["Si", 0.7514, 0.859, 0.8738], ["N", 0.6351, 0.6425, 0.8211], ["N", 0.1987, 0.626, 0.6832], ["O", 0.8837, 0.7073, 0.8125], ["O", 0.3799, 0.6345, 0.6423], ["O", 0.6363, 0.7035, 0.8854], ["O", 0.0993, 0.1384, 0.7512], ["O", 0.4743, 0.9286, 0.6422], ["O", 0.1043, 0.4314, 0.8495], ["O", 0.4873, 0.8737, 0.8139], ["N", 0.8792, 0.187, 0.8556], ["O", 0.2536, 0.2771, 0.9016], ["Si", 0.2789, 0.7627, 0.7081], ["Si", 0.7473, 0.5678, 0.8239], ["N", 0.1018, 0.8241, 0.7818], ["O", 0.147, 0.8117, 0.6522], ["Si", 0.0643, 0.6446, 0.6694], ["O", 0.462, 0.3838, 0.8063], ["O", 0.6405, 0.9679, 0.6889], ["Be", 0.299, 0.1182, 0.8221], ["N", 0.153, 0.3173, 0.9531], ["Si", 0.2325, 0.3929, 0.9192], ["Si", 0.6838, 0.2627, 0.8027], ["Si", 0.2962, 0.2813, 0.8671], ["O", 0.5485, 0.2388, 0.7832], ["O", 0.1573, 0.4724, 0.9048], ["Si", 0.9892, 0.6738, 0.7325], ["Si", 0.7306, 0.031, 0.9256], ["Si", 0.8647, 0.2434, 0.8887], ["Si", 0.7397, 0.2713, 0.6909], ["O", 0.8846, 0.7299, 0.7486], ["O", 0.9819, 0.5397, 0.6439], ["O", 0.0255, 0.0038, 0.6457], ["O", 0.7863, 0.958, 0.902], ["Si", 0.7207, 0.545, 0.9474], ["Si", 0.697, 0.8649, 0.6776], ["Si", 0.3117, 0.0263, 0.8767], ["Si", 0.4704, 0.5954, 0.8809], ["N", 0.5731, 0.5521, 0.9611], ["O", 0.1492, 0.9132, 0.8691], ["Be", 0.0045, 0.1524, 0.727], ["N", 0.0558, 0.263, 0.8022], ["O", 0.3675, 0.4818, 0.6858], ["Si", 0.9992, 0.8328, 0.8832], ["Si", 0.3162, 0.0195, 0.9468], ["N", 0.7836, 0.4433, 0.8084], ["Si", 0.9916, 0.2584, 0.6677], ["N", 0.3932, 0.6813, 0.9617], ["O", 0.3407, 0.7925, 0.9132], ["O", 0.3858, 0.3058, 0.7532], ["N", 0.3488, 0.1679, 0.8566], ["N", 0.8082, 0.2738, 0.7786], ["O", 0.6116, 0.1607, 0.6704], ["Si", 0.3854, 0.619, 0.7494], ["Si", 0.0427, 0.1055, 0.7896], ["O", 0.3769, 0.722, 0.7257], ["Si", 0.5023, 0.8754, 0.7788], ["O", 0.9999, 0.0191, 0.9592], ["O", 0.1574, 0.7594, 0.7285], ["O", 0.3185, 0.5137, 0.8108], ["Si", 0.9078, 0.4524, 0.7827], ["N", 0.3596, 0.9278, 0.6918], ["N", 0.3983, 0.941, 0.8638], ["N", 0.204, 0.1276, 0.7969], ["O", 0.8822, 0.154, 0.6445], ["O", 0.9032, 0.3067, 0.6878], ["O", 0.4728, 0.5558, 0.7356], ["Si", 0.0842, 0.5053, 0.8778], ["Be", 0.7377, 0.0752, 0.8401], ["Si", 0.8224, 0.5188, 0.8868], ["O", 0.13, 0.9777, 0.6927], ["O", 0.6325, 0.0098, 0.7643], ["O", 0.3201, 0.0935, 0.6498], ["O", 0.2337, 0.4911, 0.7597], ["N", 0.1538, 0.8892, 0.9594], ["N", 0.8317, 0.1191, 0.956], ["Be", 0.7206, 0.6, 0.7398], ["O", 0.1702, 0.6701, 0.8711], ["Si", 0.4296, 0.8316, 0.9425], ["O", 0.7116, 0.8584, 0.6437], ["Si", 0.2454, 0.9644, 0.672], ["Si", 0.5214, 0.5712, 0.7022], ["Si", 0.5202, 0.3662, 0.7748], ["Si", 0.9983, 0.8653, 0.9474], ["Si", 0.0069, 0.0033, 0.6793], ["O", 0.9761, 0.2138, 0.9101], ["O", 0.3613, 0.168, 0.9621], ["O", 0.3481, 0.0104, 0.8104], ["Si", 0.474, 0.6051, 0.9459], ["Si", 0.2738, 0.5318, 0.6666], ["O", 0.7746, 0.6256, 0.6492], ["N", 0.9494, 0.6451, 0.6953], ["O", 0.8866, 0.8489, 0.8641], ["O", 0.7184, 0.504, 0.9136], ["Be", 0.749, 0.8239, 0.8171], ["O", 0.064, 0.5041, 0.7961], ["O", 0.1422, 0.2193, 0.8524], ["N", 0.9024, 0.9368, 0.7941], ["N", 0.8592, 0.7071, 0.9589], ["Si", 0.0373, 0.268, 0.8397], ["O", 0.572, 0.7231, 0.6895]]}, "structure_after_r2scan": {"lattice_angstrom": [[9.567, 5.524, 0.0], [-9.567, 5.524, 0.0], [0.0, 0.0, 46.17]], "sites_fractional": [["Ga", 0.9997, 0.4994, 0.6074], ["Ga", 0.1619, 0.8257, 0.6098], ["Ga", 0.9926, 0.9951, 0.608], ["Ga", 0.1602, 0.3333, 0.6107], ["Ga", 0.3395, 0.6641, 0.6064], ["Ga", 0.3225, 0.1494, 0.612], ["Ga", 0.4928, 0.5007, 0.604], ["Ga", 0.6649, 0.8326, 0.6068], ["Ga", 0.4953, 0.9888, 0.6062], ["Ga", 0.6656, 0.3301, 0.6046], ["Ga", 0.8246, 0.6582, 0.6119], ["Ga", 0.8366, 0.1615, 0.6073], ["N", 0.1705, 0.6659, 0.5945], ["N", 0.3278, 0.9918, 0.594], ["N", 0.1661, 0.1661, 0.5959], ["N", 0.3247, 0.4885, 0.5917], ["N", 0.5008, 0.8273, 0.5911], ["N", 0.493, 0.3263, 0.5978], ["N", 0.6634, 0.6615, 0.594], ["N", 0.8327, 0.9972, 0.5918], ["N", 0.6652, 0.1624, 0.5952], ["N", 0.8287, 0.4966, 0.5938], ["N", 0.9938, 0.8238, 0.5958], ["N", 0.9969, 0.3334, 0.5933], ["Ga", 0.1679, 0.6676, 0.552], ["Ga", 0.3316, 0.9984, 0.552], ["Ga", 0.1669, 0.1677, 0.5532], ["Ga", 0.3307, 0.498, 0.5506], ["Ga", 0.5005, 0.8321, 0.5504], ["Ga", 0.4975, 0.3313, 0.5519], ["Ga", 0.6678, 0.6673, 0.5517], ["Ga", 0.8339, 0.9998, 0.5509], ["Ga", 0.6672, 0.1652, 0.5517], ["Ga", 0.8338, 0.5013, 0.5516], ["Ga", 0.999, 0.8318, 0.5529], ["Ga", 0.0005, 0.3337, 0.5517], ["N", 0.0, 0.5, 0.5376], ["N", 0.1667, 0.8333, 0.5376], ["N", 0.0, 0.0, 0.5376], ["N", 0.1667, 0.3333, 0.5376], ["N", 0.3333, 0.6667, 0.5376], ["N", 0.3333, 0.1667, 0.5376], ["N", 0.5, 0.5, 0.5376], ["N", 0.6667, 0.8333, 0.5376], ["N", 0.5, 0.0, 0.5376], ["N", 0.6667, 0.3333, 0.5376], ["N", 0.8333, 0.6667, 0.5376], ["N", 0.8333, 0.1667, 0.5376], ["Ga", 0.0, 0.5, 0.4952], ["Ga", 0.1667, 0.8333, 0.4952], ["Ga", 0.0, 0.0, 0.4952], ["Ga", 0.1667, 0.3333, 0.4952], ["Ga", 0.3333, 0.6667, 0.4952], ["Ga", 0.3333, 0.1667, 0.4952], ["Ga", 0.5, 0.5, 0.4952], ["Ga", 0.6667, 0.8333, 0.4952], ["Ga", 0.5, 0.0, 0.4952], ["Ga", 0.6667, 0.3333, 0.4952], ["Ga", 0.8333, 0.6667, 0.4952], ["Ga", 0.8333, 0.1667, 0.4952], ["N", 0.1667, 0.6667, 0.4813], ["N", 0.3333, 1.0, 0.4813], ["N", 0.1667, 0.1667, 0.4813], ["N", 0.3333, 0.5, 0.4813], ["N", 0.5, 0.8333, 0.4813], ["N", 0.5, 0.3333, 0.4813], ["N", 0.6667, 0.6667, 0.4813], ["N", 0.8333, 1.0, 0.4813], ["N", 0.6667, 0.1667, 0.4813], ["N", 0.8333, 0.5, 0.4813], ["N", 0.0, 0.8333, 0.4813], ["N", 1.0, 0.3333, 0.4813], ["Ga", 0.1667, 0.6667, 0.4389], ["Ga", 0.3333, 1.0, 0.4389], ["Ga", 0.1667, 0.1667, 0.4389], ["Ga", 0.3333, 0.5, 0.4389], ["Ga", 0.5, 0.8333, 0.4389], ["Ga", 0.5, 0.3333, 0.4389], ["Ga", 0.6667, 0.6667, 0.4389], ["Ga", 0.8333, 1.0, 0.4389], ["Ga", 0.6667, 0.1667, 0.4389], ["Ga", 0.8333, 0.5, 0.4389], ["Ga", 0.0, 0.8333, 0.4389], ["Ga", 1.0, 0.3333, 0.4389], ["N", 0.0, 0.5, 0.4251], ["N", 0.1667, 0.8333, 0.4251], ["N", 0.0, 0.0, 0.4251], ["N", 0.1667, 0.3333, 0.4251], ["N", 0.3333, 0.6667, 0.4251], ["N", 0.3333, 0.1667, 0.4251], ["N", 0.5, 0.5, 0.4251], ["N", 0.6667, 0.8333, 0.4251], ["N", 0.5, 0.0, 0.4251], ["N", 0.6667, 0.3333, 0.4251], ["N", 0.8333, 0.6667, 0.4251], ["N", 0.8333, 0.1667, 0.4251], ["Ga", 0.0, 0.5, 0.3827], ["Ga", 0.1667, 0.8333, 0.3827], ["Ga", 0.0, 0.0, 0.3827], ["Ga", 0.1667, 0.3333, 0.3827], ["Ga", 0.3333, 0.6667, 0.3827], ["Ga", 0.3333, 0.1667, 0.3827], ["Ga", 0.5, 0.5, 0.3827], ["Ga", 0.6667, 0.8333, 0.3827], ["Ga", 0.5, 0.0, 0.3827], ["Ga", 0.6667, 0.3333, 0.3827], ["Ga", 0.8333, 0.6667, 0.3827], ["Ga", 0.8333, 0.1667, 0.3827], ["N", 0.1667, 0.6667, 0.3688], ["N", 0.3333, 1.0, 0.3688], ["N", 0.1667, 0.1667, 0.3688], ["N", 0.3333, 0.5, 0.3688], ["N", 0.5, 0.8333, 0.3688], ["N", 0.5, 0.3333, 0.3688], ["N", 0.6667, 0.6667, 0.3688], ["N", 0.8333, 1.0, 0.3688], ["N", 0.6667, 0.1667, 0.3688], ["N", 0.8333, 0.5, 0.3688], ["N", 0.0, 0.8333, 0.3688], ["N", 1.0, 0.3333, 0.3688], ["H", 0.3333, 1.0, 0.3467], ["H", 0.1667, 0.1667, 0.3467], ["H", 0.3333, 0.5, 0.3467], ["H", 0.5, 0.8333, 0.3467], ["H", 0.6667, 0.6667, 0.3467], ["H", 0.6667, 0.1667, 0.3467], ["H", 0.8333, 0.5, 0.3467], ["H", 0.0, 0.8333, 0.3467], ["H", 1.0, 0.3333, 0.3467], ["Ga", 0.0016, 0.5028, 0.0057], ["Ga", 0.1691, 0.8452, 0.9978], ["Ga", 0.0045, 0.0087, 0.0008], ["Ga", 0.1729, 0.3373, 0.9943], ["Ga", 0.3413, 0.6696, 0.0001], ["Ga", 0.3376, 0.1713, 0.0001], ["Ga", 0.5122, 0.5056, 0.0003], ["Ga", 0.6684, 0.8364, 0.0071], ["Ga", 0.4907, 0.0017, 0.9982], ["Ga", 0.6717, 0.3431, 0.9998], ["Ga", 0.843, 0.6789, 0.9996], ["Ga", 0.8245, 0.1602, 0.9952], ["N", 0.1719, 0.6731, 0.0119], ["N", 0.332, 0.0037, 0.0156], ["N", 0.1703, 0.1752, 0.013], ["N", 0.3367, 0.499, 0.0125], ["N", 0.5032, 0.8411, 0.0148], ["N", 0.5044, 0.3381, 0.0144], ["N", 0.6739, 0.6728, 0.0157], ["N", 0.8357, 0.0051, 0.0143], ["N", 0.6656, 0.1694, 0.0112], ["N", 0.8403, 0.5103, 0.0155], ["N", 0.004, 0.8427, 0.0148], ["N", 0.9992, 0.3312, 0.0107], ["Ga", 0.1686, 0.6698, 0.0559], ["Ga", 0.333, 0.0005, 0.0564], ["Ga", 0.1681, 0.1685, 0.0554], ["Ga", 0.333, 0.4982, 0.0552], ["Ga", 0.4993, 0.8351, 0.057], ["Ga", 0.5001, 0.3333, 0.0562], ["Ga", 0.6677, 0.6661, 0.0574], ["Ga", 0.8353, 0.0021, 0.0568], ["Ga", 0.6663, 0.1665, 0.0547], ["Ga", 0.833, 0.5013, 0.0571], ["Ga", 0.0007, 0.8344, 0.0562], ["Ga", 0.0002, 0.3308, 0.0551], ["N", 0.0, 0.5, 0.0701], ["N", 0.1667, 0.8333, 0.0701], ["N", 0.0, 0.0, 0.0701], ["N", 0.1667, 0.3333, 0.0701], ["N", 0.3333, 0.6667, 0.0701], ["N", 0.3333, 0.1667, 0.0701], ["N", 0.5, 0.5, 0.0701], ["N", 0.6667, 0.8333, 0.0701], ["N", 0.5, 0.0, 0.0701], ["N", 0.6667, 0.3333, 0.0701], ["N", 0.8333, 0.6667, 0.0701], ["N", 0.8333, 0.1667, 0.0701], ["Ga", 0.0, 0.5, 0.1125], ["Ga", 0.1667, 0.8333, 0.1125], ["Ga", 0.0, 0.0, 0.1125], ["Ga", 0.1667, 0.3333, 0.1125], ["Ga", 0.3333, 0.6667, 0.1125], ["Ga", 0.3333, 0.1667, 0.1125], ["Ga", 0.5, 0.5, 0.1125], ["Ga", 0.6667, 0.8333, 0.1125], ["Ga", 0.5, 0.0, 0.1125], ["Ga", 0.6667, 0.3333, 0.1125], ["Ga", 0.8333, 0.6667, 0.1125], ["Ga", 0.8333, 0.1667, 0.1125], ["N", 0.1667, 0.6667, 0.1264], ["N", 0.3333, 1.0, 0.1264], ["N", 0.1667, 0.1667, 0.1264], ["N", 0.3333, 0.5, 0.1264], ["N", 0.5, 0.8333, 0.1264], ["N", 0.5, 0.3333, 0.1264], ["N", 0.6667, 0.6667, 0.1264], ["N", 0.8333, 1.0, 0.1264], ["N", 0.6667, 0.1667, 0.1264], ["N", 0.8333, 0.5, 0.1264], ["N", 0.0, 0.8333, 0.1264], ["N", 1.0, 0.3333, 0.1264], ["Ga", 0.1667, 0.6667, 0.1688], ["Ga", 0.3333, 1.0, 0.1688], ["Ga", 0.1667, 0.1667, 0.1688], ["Ga", 0.3333, 0.5, 0.1688], ["Ga", 0.5, 0.8333, 0.1688], ["Ga", 0.5, 0.3333, 0.1688], ["Ga", 0.6667, 0.6667, 0.1688], ["Ga", 0.8333, 1.0, 0.1688], ["Ga", 0.6667, 0.1667, 0.1688], ["Ga", 0.8333, 0.5, 0.1688], ["Ga", 0.0, 0.8333, 0.1688], ["Ga", 1.0, 0.3333, 0.1688], ["N", 0.0, 0.5, 0.1826], ["N", 0.1667, 0.8333, 0.1826], ["N", 0.0, 0.0, 0.1826], ["N", 0.1667, 0.3333, 0.1826], ["N", 0.3333, 0.6667, 0.1826], ["N", 0.3333, 0.1667, 0.1826], ["N", 0.5, 0.5, 0.1826], ["N", 0.6667, 0.8333, 0.1826], ["N", 0.5, 0.0, 0.1826], ["N", 0.6667, 0.3333, 0.1826], ["N", 0.8333, 0.6667, 0.1826], ["N", 0.8333, 0.1667, 0.1826], ["Ga", 0.0, 0.5, 0.225], ["Ga", 0.1667, 0.8333, 0.225], ["Ga", 0.0, 0.0, 0.225], ["Ga", 0.1667, 0.3333, 0.225], ["Ga", 0.3333, 0.6667, 0.225], ["Ga", 0.3333, 0.1667, 0.225], ["Ga", 0.5, 0.5, 0.225], ["Ga", 0.6667, 0.8333, 0.225], ["Ga", 0.5, 0.0, 0.225], ["Ga", 0.6667, 0.3333, 0.225], ["Ga", 0.8333, 0.6667, 0.225], ["Ga", 0.8333, 0.1667, 0.225], ["N", 0.1667, 0.6667, 0.2389], ["N", 0.3333, 1.0, 0.2389], ["N", 0.1667, 0.1667, 0.2389], ["N", 0.3333, 0.5, 0.2389], ["N", 0.5, 0.8333, 0.2389], ["N", 0.5, 0.3333, 0.2389], ["N", 0.6667, 0.6667, 0.2389], ["N", 0.8333, 1.0, 0.2389], ["N", 0.6667, 0.1667, 0.2389], ["N", 0.8333, 0.5, 0.2389], ["N", 0.0, 0.8333, 0.2389], ["N", 1.0, 0.3333, 0.2389], ["H", 0.3333, 1.0, 0.261], ["H", 0.1667, 0.1667, 0.261], ["H", 0.3333, 0.5, 0.261], ["H", 0.5, 0.8333, 0.261], ["H", 0.6667, 0.6667, 0.261], ["H", 0.6667, 0.1667, 0.261], ["H", 0.8333, 0.5, 0.261], ["H", 0.0, 0.8333, 0.261], ["H", 1.0, 0.3333, 0.261], ["O", 0.9337, 0.5322, 0.752], ["Si", 0.3291, 0.7712, 0.8773], ["O", 0.7116, 0.9088, 0.8428], ["O", 0.4943, 0.724, 0.7724], ["Si", 0.247, 0.1451, 0.7609], ["O", 0.7105, 0.1401, 0.9046], ["O", 0.6955, 0.2156, 0.723], ["N", 0.4195, 0.9561, 0.9602], ["Si", 0.9313, 0.8, 0.7815], ["N", 0.6234, 0.1254, 0.8275], ["O", 0.7461, 0.4011, 0.6755], ["Si", 0.7477, 0.1526, 0.7498], ["O", 0.298, 0.0388, 0.7505], ["O", 0.7162, 0.4126, 0.9637], ["O", 0.3453, 0.8446, 0.7676], ["Si", 0.993, 0.1697, 0.9425], ["O", 0.7455, 0.5237, 0.8575], ["Si", 0.2532, 0.9158, 0.7748], ["N", 0.1435, 0.3747, 0.6507], ["O", 0.6439, 0.4882, 0.7644], ["N", 0.6648, 0.5452, 0.7056], ["O", 0.9513, 0.6715, 0.8921], ["O", 0.8557, 0.8976, 0.6914], ["N", 0.4111, 0.4509, 0.8578], ["Si", 0.1692, 0.4379, 0.7914], ["Si", 0.4601, 0.9856, 0.8285], ["N", 0.9028, 0.4149, 0.8869], ["Si", 0.5295, 0.9891, 0.6736], ["N", 0.4015, 0.5287, 0.9143], ["Si", 0.4594, 0.5094, 0.8217], ["O", 0.8676, 0.1268, 0.7381], ["Si", 0.786, 0.5624, 0.6816], ["O", 0.0353, 0.157, 0.6917], ["O", 0.5933, 0.8872, 0.9366], ["O", 0.4143, 0.6951, 0.8678], ["O", 0.9992, 0.9029, 0.9136], ["O", 0.3241, 0.0387, 0.9113], ["Si", 0.7464, 0.8531, 0.873], ["N", 0.6359, 0.6378, 0.8198], ["N", 0.208, 0.6255, 0.6811], ["O", 0.8903, 0.702, 0.8105], ["O", 0.388, 0.6203, 0.6409], ["O", 0.6313, 0.6991, 0.8851], ["O", 0.0916, 0.1279, 0.7505], ["O", 0.4825, 0.9222, 0.6419], ["O", 0.1005, 0.4254, 0.8491], ["O", 0.4803, 0.8652, 0.8131], ["N", 0.8739, 0.1811, 0.8544], ["O", 0.2484, 0.2718, 0.9005], ["Si", 0.2895, 0.7596, 0.7065], ["Si", 0.7501, 0.5661, 0.8228], ["N", 0.081, 0.8098, 0.7701], ["O", 0.153, 0.8134, 0.6526], ["Si", 0.0667, 0.6439, 0.671], ["O", 0.4538, 0.3755, 0.8061], ["O", 0.6428, 0.9564, 0.6889], ["Be", 0.286, 0.102, 0.8214], ["N", 0.1503, 0.3132, 0.9524], ["Si", 0.2295, 0.3883, 0.918], ["Si", 0.6778, 0.2563, 0.8023], ["Si", 0.292, 0.2759, 0.8657], ["O", 0.5379, 0.226, 0.7837], ["O", 0.1528, 0.4673, 0.9044], ["Si", 0.004, 0.6903, 0.7372], ["Si", 0.7284, 0.0279, 0.9247], ["Si", 0.8594, 0.2383, 0.8873], ["Si", 0.7455, 0.2699, 0.6902], ["O", 0.8596, 0.7179, 0.7484], ["O", 0.9867, 0.5446, 0.6442], ["O", 0.0332, 0.005, 0.6457], ["O", 0.7811, 0.9526, 0.9013], ["Si", 0.7164, 0.5406, 0.9466], ["Si", 0.7023, 0.8565, 0.6772], ["Si", 0.3071, 0.0205, 0.8759], ["Si", 0.466, 0.5896, 0.8801], ["N", 0.5697, 0.5489, 0.9605], ["O", 0.144, 0.9063, 0.8689], ["Be", 0.9972, 0.1438, 0.7268], ["N", 0.0535, 0.2571, 0.801], ["O", 0.3673, 0.4725, 0.6856], ["Si", 0.9946, 0.828, 0.8832], ["Si", 0.3127, 0.0167, 0.946], ["N", 0.7793, 0.4361, 0.8083], ["Si", 0.9946, 0.2542, 0.6678], ["N", 0.3905, 0.6784, 0.9611], ["O", 0.3391, 0.7893, 0.9126], ["O", 0.3757, 0.2962, 0.7532], ["N", 0.3425, 0.16, 0.8555], ["N", 0.8014, 0.2675, 0.7777], ["O", 0.6244, 0.1559, 0.6687], ["Si", 0.3888, 0.6149, 0.7484], ["Si", 0.0354, 0.0969, 0.7888], ["O", 0.3885, 0.7194, 0.7239], ["Si", 0.4941, 0.8675, 0.778], ["O", 0.9958, 0.0156, 0.959], ["O", 0.166, 0.7492, 0.7259], ["O", 0.3171, 0.5105, 0.8099], ["Si", 0.9032, 0.4464, 0.7824], ["N", 0.3692, 0.9275, 0.6911], ["N", 0.3918, 0.9339, 0.8629], ["N", 0.1919, 0.1068, 0.7957], ["O", 0.8851, 0.1516, 0.6443], ["O", 0.909, 0.3045, 0.688], ["O", 0.477, 0.5516, 0.7351], ["Si", 0.0801, 0.4996, 0.8771], ["Be", 0.7299, 0.0697, 0.8393], ["Si", 0.8205, 0.5161, 0.8865], ["O", 0.1393, 0.9806, 0.6928], ["O", 0.6195, 0.0043, 0.763], ["O", 0.3283, 0.0934, 0.6497], ["O", 0.2352, 0.4884, 0.7585], ["N", 0.1501, 0.8864, 0.9589], ["N", 0.829, 0.1177, 0.9554], ["Be", 0.7121, 0.5823, 0.7394], ["O", 0.1648, 0.6647, 0.8707], ["Si", 0.4272, 0.8289, 0.9418], ["O", 0.7226, 0.8598, 0.6431], ["Si", 0.2542, 0.9653, 0.6723], ["Si", 0.5227, 0.5602, 0.7017], ["Si", 0.5104, 0.3533, 0.7749], ["Si", 0.9943, 0.8623, 0.9467], ["Si", 0.0127, 0.0003, 0.6795], ["O", 0.9708, 0.207, 0.9092], ["O", 0.357, 0.1652, 0.9615], ["O", 0.3277, 0.9873, 0.8093], ["Si", 0.4702, 0.6012, 0.945], ["Si", 0.2776, 0.5256, 0.666], ["O", 0.7746, 0.622, 0.6496], ["N", 0.9537, 0.6476, 0.6967], ["O", 0.8816, 0.8416, 0.8638], ["O", 0.7135, 0.4982, 0.9131], ["Be", 0.7448, 0.8213, 0.8161], ["O", 0.0615, 0.4978, 0.7952], ["O", 0.1384, 0.2136, 0.851], ["N", 0.8933, 0.9289, 0.7931], ["N", 0.8554, 0.7041, 0.9584], ["Si", 0.0331, 0.2627, 0.8385], ["O", 0.5781, 0.7096, 0.6869]]}, "definitions": "The barrier for holes is the channel's valence edge less the insulator's, and that for electrons is the insulator's conduction edge less the channel's. By our own rule, the glass's valence edge passes over one filled level for every 20 anions, which in oxides usually puts it 0.2 to 0.7 eV under the highest, and with nitrogen can put it further. Its conduction edge passes over up to as many empty levels that are spread over fewer than ten atoms.", "notes_on_the_results": {"why_null": "Most of this design's stacks have no gap, so charge can cross their interfaces and pin the line-up. The mean barriers are left null, as are those of each stack with no gap."}, "run_times": ["r²SCAN and HSE06 on the channel's crystal (4 atoms): 11 s on 16 vCPUs (Intel Xeon).", "melt, quench and vibrations of the glass with PET-MAD, 6 runs (127 atoms): 2,268 to 2,309 s each on 4 vCPUs (AMD EPYC).", "r²SCAN relaxation of the glass in the DFT code, 6 runs (127 atoms): 237 to 465 s each on 16 vCPUs (Intel Xeon).", "levels of the glass in the DFT code, once with HSE06 and twice with dielectric-dependent PBE0, 6 runs (127 atoms): 302 to 449 s each on 16 vCPUs (Intel Xeon).", "melt and quench of the insulator on the channel with PET-MAD, 10 runs (306 atoms): 873 to 1,960 s each on 16 vCPUs (AMD EPYC, Intel Xeon).", "r²SCAN relaxation of the stack in the DFT code, 10 runs (396 atoms): 443 to 1,094 s each on 16 vCPUs (Intel Xeon)."]}